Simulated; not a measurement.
{"formula": "Ba3Ga2ZrO8", "space_group": "P-3m1", "property": "elastic stiffness", "method": {"name": "r²SCAN, from the stresses under strains of about 1% with the atoms relaxed, at 0 K", "program": "dft", "known_error": "In our tests of r²SCAN on semiconductors and insulators without moments, the bulk modulus was typically 6% from the measured one (167 crystals), and the shear modulus 4%, mostly too high (57)."}, "notes": ["The constants are the independent ones, in Voigt's notation, with x along a and y in the plane of a and b.", "The first three moduli are a polycrystal's, as Hill's means of Reuss's and Voigt's bounds, and they give the sound speeds and the Debye temperature. The hydrostatic bulk modulus is a single crystal's, in the limit of zero pressure. The minimum conductivity is Cahill's estimate of what vibrations alone would carry in the same solid fully disordered, at high temperature, and isn't the crystal's.", "An elastically stable crystal can still have unstable vibrations.", "The remaining notes are on the crystal's structure and ground state.", "The gap in r²SCAN is typically 20 to 30% too narrow, by our tests."], "structure": {"cell": {"a": 5.83, "c": 7.465}, "sites": [["Ba", "1a", 0, 0, 0], ["Ba", "2d", "1/3", "2/3", 0.3352], ["Ga", "2d", "1/3", "2/3", 0.7774], ["Zr", "1b", 0, 0, 0.5], ["O", "2d", "1/3", "2/3", 0.0143], ["O", "6i", 0.1661, 0.8339, 0.6682]], "relaxed_in": "r²SCAN", "starting_structure": "a calculated one from the Alexandria database"}, "values": {"bulk_modulus_GPa": 105, "shear_modulus_GPa": 54.2, "young_modulus_GPa": 139, "poisson_ratio": 0.28, "elastically_stable": true, "elastic_constants_GPa": {"C11": 189, "C12": 62.4, "C13": 52.5, "C33": 235, "C44": 37.6, "C14": -6.5}, "density_g_per_cm3": 5.82, "hydrostatic_bulk_modulus_GPa": 105, "bulk_modulus_bounds_GPa": [105, 105], "shear_modulus_bounds_GPa": [51.0, 57.5], "universal_anisotropy_index": 0.64, "bulk_over_shear_modulus": 1.94, "young_moduli_along_x_y_z_GPa": [161, 161, 213], "linear_compressibilities_along_x_y_z_per_TPa": [3.4, 3.4, 2.73], "longitudinal_sound_speed_km_per_s": 5.52, "transverse_sound_speed_km_per_s": 3.05, "mean_sound_speed_km_per_s": 3.4, "debye_temperature_K": 404, "minimum_lattice_thermal_conductivity_W_per_m_K": 1.0}, "ground_state": {"method": "r²SCAN", "program": "dft", "energy_above_hull_meV_per_atom": 44, "magnetic_order": "none"}, "run_times": {"this_property": ["r²SCAN relaxation in a fixed cell for the elastic constants, 5 runs (14 atoms, 100 k-points): from 8 s (2 steps) to 16 s (6 steps) on 16 vCPUs, summing to 63 s."]}}